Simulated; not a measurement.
{"formula": "LaSc4Zn5", "space_group": "P4/mmm", "property": "orbital make-up of the electronic states", "method": {"name": "r²SCAN, with Löwdin's projections of the states", "program": "our DFT code", "known_error": "In our tests on 61 crystals, our DFT code and VASP agreed within 0.05 eV on a centre and 1 point on a share nine times in ten, but another choice of orbitals often changes a share by 10 to 60% of itself, and typically moves a centre by 0.1 eV, or by 0.3 for an early metal's d and 0.7 for a metal's p."}, "notes": ["Our DFT code projects the states on free atoms' orbitals, made orthogonal by Löwdin's method, and our own script averages over energy, so counts and shares are approximate.", "A shell's centre is the mean energy of the middle 80% of its filled states, over all its element's atoms, and its marks are the means around their 10% and 90% points. Its count includes its share of the bonds, so a formally empty shell has one too.", "In our tests against measurement (in arXiv:1505.05245 and arXiv:2007.11150), r²SCAN put the d states of Zn and Cd 1.6 to 3.2 eV too high.", "Energies are from the Fermi level, and states are counted down to −12 eV, or −17 for La 5d, Sc 3d and Zn 3d. A shell may have gaps between its marks, so its centre is a mean and needn't be a level. Weight in a distant band can pull a mark far out, and the centre too.", "Densities of states are of both spins, and are converged to about 5%, except beside narrow peaks and in dips. Those at the Fermi level are averaged over about 0.1 eV, so beside a steep edge they take in its tail.", "The rest of the states lies in shells that aren't named, such as most elements' outer s, or in no orbital, as between the atoms. Most metals' empty p shells aren't projected on, so their neighbours' counts and shares take in part of that weight.", "The d shells of La and Sc are wide enough to take in part of the neighbours' states, so their weight in the filled states and at the Fermi level can be too high.", "The f shell of La is empty in the free atom, so its count is mixed in from other states, and its weight in the filled states and at the Fermi level depends much on the projection."], "structure": {"cell": {"a": 3.374, "c": 17.436}, "sites": [["La", "1a", 0, 0, 0], ["Sc", "2g", 0, 0, 0.2167], ["Sc", "2g", 0, 0, 0.4054], ["Zn", "1d", 0.5, 0.5, 0.5], ["Zn", "2h", 0.5, 0.5, 0.1277], ["Zn", "2h", 0.5, 0.5, 0.3103]], "relaxed_in": "r²SCAN", "starting_structure": "a calculated one from the Alexandria database"}, "values": {"filled_shells": {"La 5d": {"electrons_per_atom": 2.8, "centre_eV": -1.6, "lower_mark_eV": -4.8, "upper_mark_eV": -0.2}, "La 4f": {"electrons_per_atom": 0.2, "centre_eV": -0.93, "lower_mark_eV": -3.6, "upper_mark_eV": -0.1}, "Sc 3d": {"electrons_per_atom": 2.1, "centre_eV": -1.55, "lower_mark_eV": -4.6, "upper_mark_eV": -0.2}, "Zn 3d": {"electrons_per_atom": 9.9, "centre_eV": -7.23, "lower_mark_eV": -7.4, "upper_mark_eV": -7.1}}, "states_at_the_fermi_level_per_eV_per_atom": 0.82, "mean_states_per_eV_per_atom_in_ranges_from_the_fermi_level": {"−1.5 to 0 eV": 0.71, "−0.3 to 0 eV": 0.75, "0 to 0.3 eV": 0.9, "0 to 1.5 eV": 0.87}, "shares_at_the_fermi_level_percent": {"Sc 3d": 58, "La 5d": 19, "La 4f": 2, "Zn 3d": 1, "the rest": 20}, "states_at_the_fermi_level_per_eV_per_atom_of_its_element": {"La 5d": 1.54, "La 4f": 0.16, "Sc 3d": 1.2, "Zn 3d": 0.019}}, "ground_state": {"method": "r²SCAN", "program": "our DFT code", "energy_above_hull_meV_per_atom": 19, "magnetic_order": "none"}, "notes_on_the_results": {"notes": ["Within 1.5 eV of the Fermi level the density of states, per eV and atom and averaged over about 0.1 eV, is highest (1.39) at +1.30 eV. Within 1.5 eV of the Fermi level it is lowest (0.25) at +0.70 eV."]}, "run_times": {"this_property": ["Our DFT code, r²SCAN single point with density of states (10 atoms, 363 k-points, 1,444-point k-mesh for the density of states): 15 s on 16 vCPUs (AMD EPYC)."]}}